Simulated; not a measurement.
{"formula": "Pb3Fe2(PO4)4", "space_group": "P2_1/c", "property": "orbital make-up of the electronic states", "method": {"name": "r²SCAN+U (U = 2.5 eV on Fe), with Löwdin's projections of the states", "program": "our DFT code", "known_error": "In our tests on eleven compounds of Cr to Ni, VASP's U, which acts on other orbitals than our DFT code's, gave the d states 1 to 9 points more of the valence edge, in one made the lowest empty state another band's, and moved the d states' centre up by up to 0.4 eV and the anion's p down by up to 0.6 in the five where those were compared, while another choice of orbitals often changes a share by 10 to 60% of itself."}, "notes": ["Our DFT code projects the states on free atoms' orbitals, made orthogonal by Löwdin's method, and our own script averages over energy, so counts and shares are approximate.", "A shell's centre is the mean energy of the middle 80% of its filled states, over all its element's atoms, and its marks are the means around their 10% and 90% points. Its count includes its share of the bonds, so a formally empty shell has one too.", "What a shell has below the lowest energy that is counted, as in the 2s bands of N, O and F, is left out, so its count can be short.", "Energies are from the valence-band top, and states are counted down to −12 eV, or −17 for Pb 6s. A shell may have gaps between its marks, so its centre is a mean and needn't be a level. Weight in a distant band can pull a mark far out, and the centre too.", "The U lowers the filled states of the shell that it acts on and raises the empty ones, so these figures depend on its size.", "The shares of the highest filled and the lowest empty state are means over any states that are degenerate with them. Those within 0.3 eV can differ, since a flatter band nearby can outweigh that state.", "The rest of the states lies in shells that aren't named, such as most elements' outer s, or in no orbital, as between the atoms. Most metals' empty p shells aren't projected on, so their neighbours' counts and shares take in part of that weight.", "These states are calculated without spin–orbit coupling, which would split Pb 6p.", "The remaining notes are on the crystal's structure and ground state.", "In our tests on oxides, the gap in r²SCAN with a U missed measured ones by 0.5 eV on average, and was about as often too wide as too narrow.", "r²SCAN+U can choose the wrong magnetic order, or give one to a crystal that really has none."], "structure": {"cell": {"a": 9.033, "b": 9.1, "c": 9.358, "beta": 116.87}, "sites": [["Pb", "2a", 0, 0, 0], ["Pb", "4e", 0.3011, 0.208, 0.5326], ["Fe", "4e", 0.2462, 0.6327, 0.2428], ["P", "4e", 0.0191, 0.6375, 0.8437], ["P", "4e", 0.4258, 0.5886, 0.6394], ["O", "4e", 0.0789, 0.0034, 0.756], ["O", "4e", 0.0911, 0.7062, 0.7367], ["O", "4e", 0.0984, 0.2537, 0.1325], ["O", "4e", 0.1575, 0.5893, 0.0063], ["O", "4e", 0.3133, 0.0422, 0.1257], ["O", "4e", 0.389, 0.0469, 0.758], ["O", "4e", 0.3955, 0.6477, 0.4765], ["O", "4e", 0.4053, 0.7146, 0.7399]], "relaxed_in": "r²SCAN+U (U = 2.5 eV on Fe)", "starting_structure": "a measured one from the Crystallography Open Database"}, "values": {"filled_shells": {"Pb 6s": {"electrons_per_atom": 1.9, "centre_eV": -5.05, "lower_mark_eV": -7.8, "upper_mark_eV": -0.7}, "Pb 6p": {"electrons_per_atom": 0.8, "centre_eV": -3.27, "lower_mark_eV": -6.5, "upper_mark_eV": -1.1}, "Fe 3d": {"electrons_per_atom": 5.6, "centre_eV": -5.85, "lower_mark_eV": -7.8, "upper_mark_eV": -2.0}, "P 3p": {"electrons_per_atom": 1.0, "centre_eV": -5.07, "lower_mark_eV": -6.9, "upper_mark_eV": -2.7}, "O 2p": {"electrons_per_atom": 5.1, "centre_eV": -2.91, "lower_mark_eV": -6.7, "upper_mark_eV": -0.6}}, "shares_within_0.3_eV_of_the_valence_band_top_percent": {"O 2p": 80, "Pb 6s": 14, "Fe 3d": 2, "Pb 6p": 1, "the rest": 2}, "shares_within_0.3_eV_of_the_conduction_band_bottom_percent": {"Fe 3d": 90, "O 2p": 7, "Pb 6p": 1, "P 3p": 1, "the rest": 1}, "shares_of_the_highest_filled_state_percent": {"O 2p": 76, "Pb 6s": 19, "Pb 6p": 1, "Fe 3d": 1, "the rest": 2}, "shares_of_the_lowest_empty_state_percent": {"Fe 3d": 92, "O 2p": 5, "Pb 6p": 1, "P 3p": 1, "the rest": 1}}, "ground_state": {"method": "r²SCAN+U", "program": "our DFT code", "energy_above_hull_meV_per_atom": 0, "magnetic_order": "antiferromagnetic"}, "run_times": {"this_property": ["Our DFT code, r²SCAN+U single point with density of states (50 atoms, 3×3×3 k-mesh, 294-point k-mesh for the density of states, spin-polarised): 12 min on 16 vCPUs (AMD EPYC)."]}}